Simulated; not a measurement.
{"formula": "CaGeF4", "space_group": "Amm2", "property": "elastic stiffness", "method": {"name": "r²SCAN, from the stresses under strains of about 1% with the atoms relaxed, at 0 K", "program": "dft", "known_error": "In our tests of r²SCAN on semiconductors and insulators without moments, the bulk modulus was typically 6% from the measured one (167 crystals), and the shear modulus 4%, mostly too high (57)."}, "notes": ["The constants are the independent ones, in Voigt's notation, with x along a and y in the plane of a and b.", "The first three moduli are a polycrystal's, as Hill's means of Reuss's and Voigt's bounds, and they give the sound speeds and the Debye temperature. The hydrostatic bulk modulus is a single crystal's, in the limit of zero pressure. The minimum conductivity is Cahill's estimate of what vibrations alone would carry in the same solid fully disordered, at high temperature, and isn't the crystal's.", "An elastically stable crystal can still have unstable vibrations.", "The remaining notes are on the crystal's structure and ground state.", "The gap of a halide in r²SCAN is typically 25 to 35% too narrow, by our tests."], "structure": {"cell": {"a": 5.389, "b": 5.519, "c": 5.682}, "sites": [["Ca", "2a", 0, 0, 0], ["Ge", "2b", 0.5, 0, 0.4354], ["F", "8f", 0.2461, 0.2309, 0.2675]], "relaxed_in": "r²SCAN", "starting_structure": "a calculated one from the Alexandria database"}, "values": {"bulk_modulus_GPa": 66.6, "shear_modulus_GPa": 28.0, "young_modulus_GPa": 73.6, "poisson_ratio": 0.32, "elastically_stable": true, "elastic_constants_GPa": {"C11": 141, "C12": 47.5, "C13": 41.7, "C22": 113, "C23": 40.2, "C33": 95.5, "C44": 24.2, "C55": 24.3, "C66": 22.0}, "density_g_per_cm3": 3.71, "hydrostatic_bulk_modulus_GPa": 65.6, "bulk_modulus_bounds_GPa": [65.6, 67.6], "shear_modulus_bounds_GPa": [27.2, 28.8], "universal_anisotropy_index": 0.33, "bulk_over_shear_modulus": 2.38, "young_moduli_along_x_y_z_GPa": [113, 89.3, 76.1], "linear_compressibilities_along_x_y_z_per_TPa": [3.38, 4.95, 6.91], "longitudinal_sound_speed_km_per_s": 5.29, "transverse_sound_speed_km_per_s": 2.75, "mean_sound_speed_km_per_s": 3.07, "debye_temperature_K": 379, "minimum_lattice_thermal_conductivity_W_per_m_K": 1.0}, "ground_state": {"method": "r²SCAN", "program": "dft", "energy_above_hull_meV_per_atom": 149, "magnetic_order": "none"}, "run_times": {"this_property": ["r²SCAN relaxation in a fixed cell for the elastic constants, 6 runs (6 atoms, 216 k-points): from 18 s to 23 s (both of those: 5 steps) on 4 vCPUs (AMD EPYC), summing to 2.0 min."]}}